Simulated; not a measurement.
{"formula": "Fe3O4", "space_group": "Fd-3m", "property": "the optical frequencies, with the atoms that move in each", "method": {"name": "lattice dynamics at Γ, starting from the crystal as relaxed in r²SCAN+D4", "program": "our DFT code", "run_in": "r²SCAN+D4", "as_run": ["Our DFT code calculated the vibrations at Γ from displacements in r²SCAN+D4, for the relaxed crystal, in its magnetic order."], "in_general": "The harmonic frequencies at the zone centre of the primitive cell are calculated in the ground state's own method and magnetic order, for a metal or an insulator. They leave out the longitudinal shift, anharmonicity and the rest of the zone, so they can't show that a crystal is stable. Against 15 or more crystals' measurements, r²SCAN's and HSE06's highest frequency was typically 2 or 3% off, more if soft. Our DFT code gives the force constants, or VASP the forces on displaced atoms, from which our own scripts take them. The scripts impose the crystal's symmetry and the acoustic sum rule, and find the modes.", "caveats": ["An imaginary frequency means that in r²SCAN+D4 the crystal would distort along that vibration.", "The ground state's runs didn't search the filling of the open d or f shell, so a state of lower energy, perhaps with a gap, may have been missed."]}, "notes": ["Our DFT code calculated the vibrations at Γ from displacements in r²SCAN+D4, for the relaxed crystal, in its magnetic order."], "caution": "Some of these results are doubtful; see the notes after them.", "values": {"lowest_optical_vibration_at_Γ_in_cm⁻¹": -475, "highest_vibration_at_Γ_without_the_longitudinal_shift_in_cm⁻¹": 650}, "structure": {"origin_choice": 2, "cell": {"a": 8.392}, "sites": [["Fe", "8a", 0.125, 0.125, 0.125], ["Fe", "16d", 0.5, 0.5, 0.5], ["O", "32e", 0.2543, 0.2543, 0.2543]], "relaxed_in": "r²SCAN+D4", "starting_structure": "a measured one from the Crystallography Open Database"}, "notes_on_the_results": {"notes": ["Optical vibrations at Γ in cm⁻¹, each with the element that has the largest share of its kinetic energy: 475i (×2, 100% O), 146 (×3, 92% Fe), 172 (×3, 89% Fe), 191 (×3, 67% Fe), 196 (×2, 99% Fe), 277 (×3, 100% O), 287 (97% Fe), 331 (×3, 74% O), 341 (×3, 99% Fe), 358 (×3, 92% O), 413 (×3, 71% O), 444 (×2, 99% O), 456 (×3, 96% O), 558 (×3, 86% O), 649 (97% O), 650 (100% O).", "An imaginary frequency means that in r²SCAN+D4 the crystal would distort along that vibration. Moving the atoms along the vibration at 475i cm⁻¹ would lower the space group to I4_1/amd, or further, depending on how its components are combined.", "With an imaginary vibration, no element's frequency in step with its copies is given, nor the root mean square of all."]}, "run_times": {"this_calculation": ["Our DFT code, r²SCAN+D4 finite-difference Γ-point phonons with their ground state (14 atoms, 9×9×9 k-mesh, spin-polarised): 5.3 min on 16 vCPUs (AMD EPYC)."]}}